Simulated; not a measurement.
{"formula": "CuInS2", "space_group": "Pna2_1", "property": "relaxed structure and formation energy", "method": {"name": "r²SCAN", "program": "dft", "known_error": "On compounds other than oxides and halides in our tests, it missed measured formation enthalpies by 0.06 eV per atom and volumes by 1.6% on average. Its competing phases and elements may have used any of our builds. Put on one zero, their energies agreed within 0.13 meV per atom in nine of ten, but about one magnetic run in fifty ended in another state."}, "notes": ["A learned potential took the relaxation's first steps, and DFT finished it. No distortion of lower symmetry was looked for, except any that an order of spins or orbitals brings, so the crystal may be unstable against one.", "The hull is built from a list of measured and predicted phases of these elements, in the same method. Most of those were relaxed by a learned potential and then loosely by DFT, which in a few left the potential's cell as it was.", "In our tests the cohesive energies of 22 transition metals missed by 0.4 eV per atom on average, and a compound carries its elements' errors in proportion.", "A label such as S1 counts that element's sites, in the structure's order.", "The formation energy is relative to fcc Cu, tetragonal In and orthorhombic S₈.", "r²SCAN puts Cu's and Ag's filled d levels too high, so such a compound's gap is typically 0.6 to 1.1 eV too narrow, and can close."], "caution": "Some of these results are doubtful; see the notes after them.", "structure": {"cell": {"a": 6.769, "b": 7.797, "c": 6.432}, "sites": [["Cu", "4a", 0.0839, 0.1255, 0], ["In", "4a", 0.0869, 0.624, 0.002], ["S", "4a", 0.0714, 0.1117, 0.6425], ["S", "4a", 0.0925, 0.6389, 0.6143]], "relaxed_in": "r²SCAN", "before_relaxation": {"source": "a calculated one from the Open Quantum Materials Database", "space_group": "Pna2_1", "cell": {"a": 6.819, "b": 7.857, "c": 6.471}, "sites": [["Cu", "4a", 0.0848, 0.1259, 0], ["In", "4a", 0.0836, 0.6253, 0.0028], ["S", "4a", 0.0737, 0.1097, 0.6422], ["S", "4a", 0.0927, 0.6395, 0.6139]]}}, "values": {"formation_energy_eV_per_atom": -0.636, "energy_above_hull_meV_per_atom": 0, "cohesive_energy_eV_per_atom": 3.69, "band_gap_eV": 0.4, "gap_is_direct": true, "least_direct_gap_eV": 0.4, "density_g_per_cm3": 4.74, "volume_Å3_per_atom": 21.22, "magnetic_order": "none", "dimensions_of_bonding": 3, "is_polar": true, "nearest_neighbours_Å": {"Cu–S": 2.3, "In–S": 2.48}, "neighbours": {"Cu": "4 S (1 at 2.30, 2 at 2.31 and 1 at 2.32 Å) [CuS₄ tetrahedron]", "In": "4 S (1 at 2.48, 2 at 2.49 and 1 at 2.50 Å) [InS₄ tetrahedron]", "S1": "2 Cu at 2.30 and 2.32 Å and 2 In at 2.48 and 2.49 Å", "S2": "2 Cu at 2.31 Å and 2 In at 2.49 and 2.50 Å"}, "shortest_distances_of_other_pairs_Å": {"Cu–In": 3.89, "Cu–Cu": 3.9, "In–In": 3.91}, "lowest_mixture_of_other_formulas": [{"formula": "CuIn5S8", "space_group": "F-43m", "share_of_atoms": 0.5, "formation_energy_eV_per_atom": -0.738, "structure_is_from": "the Materials Project"}, {"formula": "Cu2InS3", "space_group": "Fdd2", "share_of_atoms": 0.429, "formation_energy_eV_per_atom": -0.535, "structure_is_from": "Alexandria"}, {"formula": "Cu", "share_of_atoms": 0.071}], "energy_above_that_mixture_meV_per_atom": -38}, "measured": ["Measured on CuInS2 (chalcopyrite, I-42d): band gap 1.53 eV (300 K).", "Measured on CuInS2 (I-42d): band gap 1.53 eV (bulk).", "Measured on CuInS2 (I-42d): band gap 1.5 eV (optical absorption and thermoreflectance).", "Measured on CuInS2 (phase not stated): band gap 1.55 eV (77 K).", "Measured on CuInS2 (chalcopyrite, I-42d): band gap 1.5 eV (298 K).", "Measured on CuInS2 (chalcopyrite, I-42d): density 4.75 g/cm³.", "Measured on CuInS2 (roquesite, I-42d): density 4.78 g/cm³ (calculated from cell, X-ray cell).", "Measured on InCuS2 (I-42d): formation enthalpy -222 kJ/mol (give or take 0.034, from 902 to 1,110 K, by Knudsen-cell mass spectrometry).", "Measured on InCuS2 (I-42d): formation enthalpy -222 kJ/mol, or -0.574 eV per atom (give or take 0.034, from 902 to 1,110 K, by Knudsen-cell mass spectrometry).", "Measured on InCuS2 (I-42d): volume 21.04 Å³/atom (diffraction).", "Measured on InCuS2 (I-42d): volume 21.22 Å³/atom (diffraction)."], "notes_on_the_results": {"notes": ["With a gap as narrow as this crystal's, r²SCAN can put the wrong valley lowest, as it does in Ge.", "Through its 4 S, Cu shares corners with 4 Cu (Cu–S–Cu 115 to 117°) and 8 In. Through its 4 S, In shares corners with 8 Cu and 4 In (In–S–In 104°).", "Another structure of this formula, a measured one (COD 9009929) in space group I-42d, lies 5 meV per atom below the crystal, which counts as a tie, and has nearly the same volume.", "The relaxed crystal is itself among the listed phases, one built by analogy with a form of AgInS₂.", "No moments survive from a start with parallel spins.", "The band gap is direct, at Γ."]}, "run_times": {"relaxation_and_ground_state": ["The learned potential PET-MAD, first guess at the structure, which DFT may not use (16 atoms): 14 s on 4 vCPUs (AMD EPYC).", "r²SCAN single point, 5 runs (16 atoms): from 9 s (36 k-points, light settings) to 27 s (36 k-points, spin-polarised) on 4 vCPUs (AMD EPYC), summing to 1.7 min.", "r²SCAN relaxation (16 atoms, 54 k-points, 4 steps): 12 s on 16 vCPUs (AMD EPYC).", "r²SCAN single point with band energies (16 atoms, 72 k-points, bands at 92 k-points): 19 s on 16 vCPUs (AMD EPYC).", "r²SCAN single point with band energies (16 atoms, 72 k-points, bands at 4 k-points): 22 s on 4 vCPUs (AMD EPYC).", "Together these used 18 vCPU-minutes."]}}